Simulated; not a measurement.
{"formula": "Ta2WFe", "space_group": "P4/mmm", "property": "magnetocrystalline anisotropy and orbital moments", "method": {"name": "r²SCAN with spin–orbit coupling, in the projected form, by second variation, summed by tetrahedra", "program": "dft", "known_error": "On 20 ferromagnetic metals in our tests, given their measured structures and orders, it had the measured easy direction for 16 and the anisotropy constant within a factor of two for 10, but another order can reverse its sign. r²SCAN has no unique form for spins that can tilt. On 60 random magnets with small cells, in the DFT code but with smearing, older PAW data and coarser k-meshes, the spin–orbit part in its multicollinear form, which we trust less, differed from the projected form's by a median of 21%, and had the other sign for 6. In the projected form, second variation came within 10% of self-consistent runs for 56 of the 58 of those that had both."}, "notes": ["The anisotropy field is 2K/M, the magnetic hardness is √(K/μ₀M²), and the bound on the energy product is for a coercivity as large as that field.", "With so heavy an element, second variation can be a third off a self-consistent result.", "The anisotropy is for 0 K, and includes the dipolar energy. We haven't tested the orbital moments against measurements.", "The remaining notes are on the crystal's structure and ground state.", "r²SCAN puts the magnetic metals Cr, Fe and Co too low in energy beside many of their compounds, so one that has been made can seem unstable, most of all where that element is among its competing phases.", "r²SCAN can give a metal moments that are too large, or that the real one lacks, and can choose the wrong order."], "values": {"anisotropy_constant_MJ_per_m3": 7.42, "anisotropy_energy_meV_per_magnetic_atom": 2.9, "easy_axis": "c", "direction_is_clear_of_the_k_point_error": true, "anisotropy_field_T": 91, "magnetic_hardness_parameter": 14.87, "bound_on_the_energy_product_kJ_per_m3": 8, "spin_magnetisation_T": 0.21, "orbital_moments_μB": {"spins along c": {"Ta": 0.001, "W": 0.006, "Fe": 0.101}, "spins along a": {"Ta": -0.034, "W": 0.0, "Fe": 0.097}}}, "structure": {"cell": {"a": 3.178, "c": 6.228}, "sites": [["Ta", "2g", 0, 0, 0.2577], ["W", "1c", 0.5, 0.5, 0], ["Fe", "1d", 0.5, 0.5, 0.5]], "relaxed_in": "r²SCAN", "starting_structure": "a calculated one from the Alexandria database"}, "ground_state": {"method": "r²SCAN", "program": "dft", "energy_above_hull_meV_per_atom": 54, "magnetic_order": "ferromagnetic"}, "notes_on_the_results": {"notes": ["Spin–orbit coupling is added to the collinear state by second variation. In r²SCAN the spin moments within atomic spheres are Ta −0.23, W 0.09, Fe 1.90 μB.", "The easy axis is c. Spins at right angles to it, along a, cost 2.91 meV per magnetic atom more, so K = 7.42 MJ/m³, to within about 0.33 from the k-points and how they are summed.", "In meV per magnetic atom, the energy along a less that along c is made of +2.68 from spin–orbit coupling in second variation with smearing, +0.24 from removing the smearing and −0.01 from the dipolar fields between the atoms (without a sample's shape). Half the change in each element's spin–orbit energy is Ta +2.97, W −0.61, Fe +0.00. That splits what two elements cause together equally between them, and would add up to the first part if second order were exact.", "Orbital moments are means over a site's atoms, projected on orthogonalised (Löwdin) atomic orbitals, in second variation, and positive where parallel to the atom's spin.", "The dipolar part is summed over the spin density of the run without spin–orbit coupling. It leaves out each atom's field on itself, taking an atom to be all the points that lie nearest to it.", "In its projected form, r²SCAN sees the spin density only along the direction that is being tested, so a tilt of the spins away from that direction has no exchange field.", "The finest k-mesh has 4,608 points. The directions' energies are summed on it by tetrahedra, which have no smearing but converge more slowly with the k-mesh. The density, the spin and orbital moments and the elements' shares have a Gaussian smearing of 0.1 eV. The PAW data and the cutoff, of 561 eV, are the defaults of the DFT code."]}, "run_times": {"this_property": ["r²SCAN single point (4 atoms, 576 k-points, spin-polarised): 13 s on 4 vCPUs (Intel Xeon).", "NumPy and SciPy, dipolar sum over the spin density: 2 s on 4 vCPUs (Intel Xeon).", "r²SCAN single point with force-theorem magnetic anisotropy, continued from the converged state (4 atoms, 576 k-points, 4,608-point k-mesh for the non-self-consistent bands, spin-polarised): 1.9 min on 4 vCPUs (Intel Xeon).", "Together these used 8.7 vCPU-minutes."]}}